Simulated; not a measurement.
{"formula": "YSc2RhAl3Si2", "space_group": "Amm2", "property": "Bader charges", "method": {"name": "r²SCAN, with Bader's analysis of the density", "program": "our DFT code", "known_error": "In our tests on over 100 crystals, our DFT code's and VASP's mean charges of an element differed by 0.01 e in the median, and by about 0.3 e at most, in perchlorates, where our DFT code's match a calculation with all the electrons."}, "notes": ["Sites are numbered by element in the order of the structure's list, and are given only where an element's atoms differ by 0.05 e or more.", "A Bader charge is not an oxidation state: in a salt it's usually smaller, and in an alloy it also counts how the atoms share the space.", "Our own script averages the atoms' charges, and gives any maximum of the density on a bond between two like atoms of a non-metal or metalloid to those atoms.", "Electrons between the atoms, as in an electride, count as an atom's unless the density has a maximum there."], "structure": {"cell": {"a": 4.121, "b": 11.658, "c": 6.646}, "sites": [["Y", "2a", 0, 0, 0], ["Sc", "4d", 0, 0.2086, 0.3742], ["Rh", "2a", 0, 0, 0.5666], ["Al", "2b", 0.5, 0, 0.3423], ["Al", "4e", 0.5, 0.1196, 0.6958], ["Si", "4e", 0.5, 0.1714, 0.0804]], "relaxed_in": "r²SCAN", "starting_structure": "a calculated one from the Open Quantum Materials Database"}, "values": {"mean_charges_e": {"Y": 1.56, "Sc": 1.53, "Rh": -3.68, "Al": 1.35, "Si": -2.49}, "charges_of_unlike_sites_e": {"Al1": 1.43, "Al2": 1.3}, "mean_basin_volumes_Å3": {"Y": 14.9, "Sc": 11.6, "Rh": 32.8, "Al": 9.9, "Si": 29.5}}, "ground_state": {"method": "r²SCAN", "program": "our DFT code", "energy_above_hull_meV_per_atom": 8, "magnetic_order": "none"}, "run_times": {"this_property": ["Our DFT code, r²SCAN single point with Bader charges (9 atoms, 540 k-points): 31 s on 4 vCPUs (AMD EPYC)."]}}